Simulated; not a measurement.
{"material": "amorphous La₀.₇Si₀.₃O₁N₀.₄₃ on GaN", "family": "amorphous insulators on GaN and silicon carbide", "design": {"channel": "GaN", "host": "La", "guest": "Si", "share": 0.3, "nitrogen": 0.3}, "what": "one periodic stack of amorphous La₀.₇Si₀.₃O₁N₀.₄₃ and GaN(0001), with two interfaces", "formula": "Ga120La31H18N141O50Si13", "method": "Quenched from the melt with the learned potential PET-MAD, and partly relaxed in r²SCAN with the channel's inner planes held. The barriers use this stack's line-up, HSE06 edges for the channel, and dielectric-dependent PBE0 edges for the vibrating glass. The channel is two mirrored halves, whose backs are capped with hydrogen and face each other across a gap.", "check_against_measurements": {"summary": "Barriers for holes were compared with 18 photoemission values from three groups, mostly of simple oxides on GaN. A change of insulator within one group's values was 0.63 eV off, against 1.03 eV for predicting no change, but among the metal oxides alone it was hardly better than predicting no change. Barriers for electrons failed the same check (1.6 eV off, no better than no change), and oxynitrides, the interface's own dipole and the other properties are unchecked.", "properties": {"barrier for holes": {"bar": "missed, with an error in a change of 0.63 eV, where 0.5 was allowed and predicting no change gives 1.03", "least_change_taken_as_resolved": "0.65 eV"}}, "failed": {"barrier for electrons": "an error in a change of 1.63 eV, against a bar of 0.50 and 1.60 for predicting no change"}}, "known_limit": "Against 12 measured cases on GaN and SiC, ten of this method's conduction edges were within about 0.8 eV, as often high as low. MgO's was about 3 eV too low, and that of an oxide of Al and Ti 1.5 eV too high. So a change in the barrier for electrons between insulators was no better than predicting none.", "caveats": ["By our own rule, a cell is partly crystallised if its cations' strongest Bragg peak is over half a perfect crystal's. Glassy ones have 0.15 to 0.4 of it, and some lie between.", "The hybrid's gaps of these glasses can miss those of real films by about 2 eV either way. Silica's is 9.9 eV against a measured 8.9 (Afanas'ev and Stesmans, 2000), and MgO's barriers on GaN are 2.3 eV for holes and 0.1 for electrons, against a measured 1.2 and 2.8 (Supardan and colleagues, 2019)."], "against_photoemission": "This very pair wasn't compared. In the check's La₂O₃ on GaN, the barrier for holes is 0.97 eV below one group's measured value. Nitrogen moves the valence edge, and this design may miss by another amount.", "quench_ps": 13.8, "partly_crystallised": false, "strongest_bragg_peak_of_the_cations": 0.267, "barriers_ev": {"electrons": 1.445, "holes": -0.509}, "r2scan_gap_at_one_k_point_ev": 1.458, "largest_force_left_ev_angstrom": 0.096, "structure_from_learned_potential": {"lattice_angstrom": [[9.567, 5.524, 0.0], [-9.567, 5.524, 0.0], [0.0, 0.0, 47.796]], "sites_fractional": [["Ga", 0.0068, 0.504, 0.5877], ["Ga", 0.1649, 0.8353, 0.5882], ["Ga", 0.9935, 0.997, 0.5863], ["Ga", 0.1704, 0.3312, 0.5924], ["Ga", 0.3337, 0.6664, 0.5894], ["Ga", 0.3368, 0.17, 0.5768], ["Ga", 0.498, 0.4995, 0.5854], ["Ga", 0.6663, 0.8333, 0.5864], ["Ga", 0.5035, 0.9989, 0.5858], ["Ga", 0.6686, 0.3368, 0.588], ["Ga", 0.8334, 0.6658, 0.5844], ["Ga", 0.8336, 0.1753, 0.5911], ["N", 0.1717, 0.673, 0.5744], ["N", 0.3352, 0.9998, 0.574], ["N", 0.1649, 0.1639, 0.5738], ["N", 0.3293, 0.4986, 0.5744], ["N", 0.4991, 0.831, 0.5732], ["N", 0.5045, 0.3345, 0.5715], ["N", 0.6666, 0.6687, 0.5726], ["N", 0.8305, 0.0057, 0.5749], ["N", 0.6662, 0.1692, 0.5743], ["N", 0.8355, 0.4997, 0.5729], ["N", 0.0001, 0.8338, 0.5732], ["N", 0.0055, 0.3332, 0.5752], ["Ga", 0.1673, 0.6667, 0.5333], ["Ga", 0.3334, 0.997, 0.5317], ["Ga", 0.1635, 0.1673, 0.532], ["Ga", 0.3314, 0.4995, 0.5335], ["Ga", 0.4994, 0.8316, 0.5326], ["Ga", 0.5038, 0.3361, 0.5308], ["Ga", 0.6667, 0.6675, 0.5321], ["Ga", 0.8321, 0.0015, 0.5333], ["Ga", 0.6679, 0.1678, 0.5332], ["Ga", 0.8341, 0.4995, 0.5325], ["Ga", 0.0003, 0.8333, 0.5324], ["Ga", 0.0008, 0.3329, 0.5342], ["N", 0.0, 0.5, 0.5193], ["N", 0.1667, 0.8333, 0.5193], ["N", 0.0, 0.0, 0.5193], ["N", 0.1667, 0.3333, 0.5193], ["N", 0.3333, 0.6667, 0.5193], ["N", 0.3333, 0.1667, 0.5193], ["N", 0.5, 0.5, 0.5193], ["N", 0.6667, 0.8333, 0.5193], ["N", 0.5, 0.0, 0.5193], ["N", 0.6667, 0.3333, 0.5193], ["N", 0.8333, 0.6667, 0.5193], ["N", 0.8333, 0.1667, 0.5193], ["Ga", 0.0, 0.5, 0.4784], ["Ga", 0.1667, 0.8333, 0.4784], ["Ga", 0.0, 0.0, 0.4784], ["Ga", 0.1667, 0.3333, 0.4784], ["Ga", 0.3333, 0.6667, 0.4784], ["Ga", 0.3333, 0.1667, 0.4784], ["Ga", 0.5, 0.5, 0.4784], ["Ga", 0.6667, 0.8333, 0.4784], ["Ga", 0.5, 0.0, 0.4784], ["Ga", 0.6667, 0.3333, 0.4784], ["Ga", 0.8333, 0.6667, 0.4784], ["Ga", 0.8333, 0.1667, 0.4784], ["N", 0.1667, 0.6667, 0.465], ["N", 0.3333, 1.0, 0.465], ["N", 0.1667, 0.1667, 0.465], ["N", 0.3333, 0.5, 0.465], ["N", 0.5, 0.8333, 0.465], ["N", 0.5, 0.3333, 0.465], ["N", 0.6667, 0.6667, 0.465], ["N", 0.8333, 1.0, 0.465], ["N", 0.6667, 0.1667, 0.465], ["N", 0.8333, 0.5, 0.465], ["N", 0.0, 0.8333, 0.465], ["N", 1.0, 0.3333, 0.465], ["Ga", 0.1667, 0.6667, 0.424], ["Ga", 0.3333, 1.0, 0.424], ["Ga", 0.1667, 0.1667, 0.424], ["Ga", 0.3333, 0.5, 0.424], ["Ga", 0.5, 0.8333, 0.424], ["Ga", 0.5, 0.3333, 0.424], ["Ga", 0.6667, 0.6667, 0.424], ["Ga", 0.8333, 1.0, 0.424], ["Ga", 0.6667, 0.1667, 0.424], ["Ga", 0.8333, 0.5, 0.424], ["Ga", 0.0, 0.8333, 0.424], ["Ga", 1.0, 0.3333, 0.424], ["N", 0.0, 0.5, 0.4106], ["N", 0.1667, 0.8333, 0.4106], ["N", 0.0, 0.0, 0.4106], ["N", 0.1667, 0.3333, 0.4106], ["N", 0.3333, 0.6667, 0.4106], ["N", 0.3333, 0.1667, 0.4106], ["N", 0.5, 0.5, 0.4106], ["N", 0.6667, 0.8333, 0.4106], ["N", 0.5, 0.0, 0.4106], ["N", 0.6667, 0.3333, 0.4106], ["N", 0.8333, 0.6667, 0.4106], ["N", 0.8333, 0.1667, 0.4106], ["Ga", 0.0, 0.5, 0.3697], ["Ga", 0.1667, 0.8333, 0.3697], ["Ga", 0.0, 0.0, 0.3697], ["Ga", 0.1667, 0.3333, 0.3697], ["Ga", 0.3333, 0.6667, 0.3697], ["Ga", 0.3333, 0.1667, 0.3697], ["Ga", 0.5, 0.5, 0.3697], ["Ga", 0.6667, 0.8333, 0.3697], ["Ga", 0.5, 0.0, 0.3697], ["Ga", 0.6667, 0.3333, 0.3697], ["Ga", 0.8333, 0.6667, 0.3697], ["Ga", 0.8333, 0.1667, 0.3697], ["N", 0.1667, 0.6667, 0.3563], ["N", 0.3333, 1.0, 0.3563], ["N", 0.1667, 0.1667, 0.3563], ["N", 0.3333, 0.5, 0.3563], ["N", 0.5, 0.8333, 0.3563], ["N", 0.5, 0.3333, 0.3563], ["N", 0.6667, 0.6667, 0.3563], ["N", 0.8333, 1.0, 0.3563], ["N", 0.6667, 0.1667, 0.3563], ["N", 0.8333, 0.5, 0.3563], ["N", 0.0, 0.8333, 0.3563], ["N", 1.0, 0.3333, 0.3563], ["H", 0.3333, 1.0, 0.3349], ["H", 0.1667, 0.1667, 0.3349], ["H", 0.3333, 0.5, 0.3349], ["H", 0.5, 0.8333, 0.3349], ["H", 0.6667, 0.6667, 0.3349], ["H", 0.6667, 0.1667, 0.3349], ["H", 0.8333, 0.5, 0.3349], ["H", 0.0, 0.8333, 0.3349], ["H", 1.0, 0.3333, 0.3349], ["Ga", 0.9998, 0.5, 0.0029], ["Ga", 0.1615, 0.8318, 0.9961], ["Ga", 0.0017, 0.0, 0.0085], ["Ga", 0.1656, 0.3333, 0.003], ["Ga", 0.3328, 0.6652, 0.0073], ["Ga", 0.3359, 0.1751, 0.9965], ["Ga", 0.4971, 0.5045, 0.9969], ["Ga", 0.6703, 0.8372, 0.9977], ["Ga", 0.4906, 0.9967, 0.998], ["Ga", 0.6701, 0.3243, 0.9996], ["Ga", 0.8235, 0.6576, 0.9976], ["Ga", 0.8374, 0.1686, 0.0037], ["N", 0.1673, 0.6712, 0.0133], ["N", 0.3263, 0.0012, 0.0113], ["N", 0.1691, 0.167, 0.0146], ["N", 0.3334, 0.4996, 0.0152], ["N", 0.5009, 0.8344, 0.0123], ["N", 0.5052, 0.3375, 0.0118], ["N", 0.6637, 0.6686, 0.0121], ["N", 0.8339, 0.9995, 0.0147], ["N", 0.6624, 0.1558, 0.0138], ["N", 0.8316, 0.4981, 0.0133], ["N", 0.9941, 0.827, 0.012], ["N", 0.0005, 0.3351, 0.0163], ["Ga", 0.1657, 0.6679, 0.0551], ["Ga", 0.3322, 0.0008, 0.0529], ["Ga", 0.1696, 0.1682, 0.0556], ["Ga", 0.3347, 0.4991, 0.0557], ["Ga", 0.5025, 0.836, 0.0545], ["Ga", 0.5008, 0.3342, 0.0531], ["Ga", 0.6658, 0.6664, 0.0532], ["Ga", 0.8316, 0.9994, 0.0557], ["Ga", 0.6652, 0.1656, 0.0546], ["Ga", 0.8318, 0.4994, 0.0543], ["Ga", 0.9992, 0.8296, 0.0544], ["Ga", 0.0003, 0.3336, 0.0561], ["N", 0.0, 0.5, 0.0677], ["N", 0.1667, 0.8333, 0.0677], ["N", 0.0, 0.0, 0.0677], ["N", 0.1667, 0.3333, 0.0677], ["N", 0.3333, 0.6667, 0.0677], ["N", 0.3333, 0.1667, 0.0677], ["N", 0.5, 0.5, 0.0677], ["N", 0.6667, 0.8333, 0.0677], ["N", 0.5, 0.0, 0.0677], ["N", 0.6667, 0.3333, 0.0677], ["N", 0.8333, 0.6667, 0.0677], ["N", 0.8333, 0.1667, 0.0677], ["Ga", 0.0, 0.5, 0.1087], ["Ga", 0.1667, 0.8333, 0.1087], ["Ga", 0.0, 0.0, 0.1087], ["Ga", 0.1667, 0.3333, 0.1087], ["Ga", 0.3333, 0.6667, 0.1087], ["Ga", 0.3333, 0.1667, 0.1087], ["Ga", 0.5, 0.5, 0.1087], ["Ga", 0.6667, 0.8333, 0.1087], ["Ga", 0.5, 0.0, 0.1087], ["Ga", 0.6667, 0.3333, 0.1087], ["Ga", 0.8333, 0.6667, 0.1087], ["Ga", 0.8333, 0.1667, 0.1087], ["N", 0.1667, 0.6667, 0.1221], ["N", 0.3333, 1.0, 0.1221], ["N", 0.1667, 0.1667, 0.1221], ["N", 0.3333, 0.5, 0.1221], ["N", 0.5, 0.8333, 0.1221], ["N", 0.5, 0.3333, 0.1221], ["N", 0.6667, 0.6667, 0.1221], ["N", 0.8333, 1.0, 0.1221], ["N", 0.6667, 0.1667, 0.1221], ["N", 0.8333, 0.5, 0.1221], ["N", 0.0, 0.8333, 0.1221], ["N", 1.0, 0.3333, 0.1221], ["Ga", 0.1667, 0.6667, 0.163], ["Ga", 0.3333, 1.0, 0.163], ["Ga", 0.1667, 0.1667, 0.163], ["Ga", 0.3333, 0.5, 0.163], ["Ga", 0.5, 0.8333, 0.163], ["Ga", 0.5, 0.3333, 0.163], ["Ga", 0.6667, 0.6667, 0.163], ["Ga", 0.8333, 1.0, 0.163], ["Ga", 0.6667, 0.1667, 0.163], ["Ga", 0.8333, 0.5, 0.163], ["Ga", 0.0, 0.8333, 0.163], ["Ga", 1.0, 0.3333, 0.163], ["N", 0.0, 0.5, 0.1764], ["N", 0.1667, 0.8333, 0.1764], ["N", 0.0, 0.0, 0.1764], ["N", 0.1667, 0.3333, 0.1764], ["N", 0.3333, 0.6667, 0.1764], ["N", 0.3333, 0.1667, 0.1764], ["N", 0.5, 0.5, 0.1764], ["N", 0.6667, 0.8333, 0.1764], ["N", 0.5, 0.0, 0.1764], ["N", 0.6667, 0.3333, 0.1764], ["N", 0.8333, 0.6667, 0.1764], ["N", 0.8333, 0.1667, 0.1764], ["Ga", 0.0, 0.5, 0.2174], ["Ga", 0.1667, 0.8333, 0.2174], ["Ga", 0.0, 0.0, 0.2174], ["Ga", 0.1667, 0.3333, 0.2174], ["Ga", 0.3333, 0.6667, 0.2174], ["Ga", 0.3333, 0.1667, 0.2174], ["Ga", 0.5, 0.5, 0.2174], ["Ga", 0.6667, 0.8333, 0.2174], ["Ga", 0.5, 0.0, 0.2174], ["Ga", 0.6667, 0.3333, 0.2174], ["Ga", 0.8333, 0.6667, 0.2174], ["Ga", 0.8333, 0.1667, 0.2174], ["N", 0.1667, 0.6667, 0.2307], ["N", 0.3333, 1.0, 0.2307], ["N", 0.1667, 0.1667, 0.2307], ["N", 0.3333, 0.5, 0.2307], ["N", 0.5, 0.8333, 0.2307], ["N", 0.5, 0.3333, 0.2307], ["N", 0.6667, 0.6667, 0.2307], ["N", 0.8333, 1.0, 0.2307], ["N", 0.6667, 0.1667, 0.2307], ["N", 0.8333, 0.5, 0.2307], ["N", 0.0, 0.8333, 0.2307], ["N", 1.0, 0.3333, 0.2307], ["H", 0.3333, 1.0, 0.2521], ["H", 0.1667, 0.1667, 0.2521], ["H", 0.3333, 0.5, 0.2521], ["H", 0.5, 0.8333, 0.2521], ["H", 0.6667, 0.6667, 0.2521], ["H", 0.6667, 0.1667, 0.2521], ["H", 0.8333, 0.5, 0.2521], ["H", 0.0, 0.8333, 0.2521], ["H", 1.0, 0.3333, 0.2521], ["O", 0.7631, 0.625, 0.8467], ["La", 0.4314, 0.6324, 0.9166], ["Si", 0.0831, 0.0032, 0.8819], ["N", 0.8102, 0.2996, 0.7553], ["La", 0.5805, 0.0441, 0.7904], ["O", 0.4977, 0.9418, 0.8493], ["O", 0.1618, 0.1575, 0.8668], ["La", 0.7023, 0.9222, 0.8631], ["O", 0.5297, 0.8662, 0.6719], ["O", 0.1814, 0.4277, 0.6865], ["O", 0.0566, 0.0081, 0.9154], ["O", 0.1138, 0.2752, 0.7472], ["La", 0.4567, 0.777, 0.7279], ["O", 0.4883, 0.1998, 0.9034], ["Si", 0.6266, 0.7863, 0.8], ["N", 0.2155, 0.7467, 0.7112], ["O", 0.9654, 0.7253, 0.6887], ["La", 0.6338, 0.4739, 0.8073], ["Si", 0.3783, 0.5762, 0.8301], ["O", 0.3788, 0.0946, 0.6762], ["O", 0.3513, 0.5118, 0.8617], ["O", 0.8822, 0.1935, 0.9653], ["La", 0.161, 0.7416, 0.7769], ["La", 0.0554, 0.6143, 0.9209], ["O", 0.541, 0.7091, 0.8301], ["N", 0.9376, 0.5761, 0.7348], ["Si", 0.5076, 0.8339, 0.6381], ["La", 0.7877, 0.7365, 0.7463], ["O", 0.3564, 0.9721, 0.7767], ["O", 0.5484, 0.6284, 0.7264], ["O", 0.929, 0.9194, 0.8668], ["La", 0.6801, 0.0751, 0.9377], ["Si", 0.8311, 0.4649, 0.7617], ["O", 0.0711, 0.3697, 0.8016], ["O", 0.1855, 0.9352, 0.8804], ["N", 0.509, 0.4717, 0.6228], ["La", 0.9473, 0.4463, 0.8313], ["O", 0.1487, 0.848, 0.819], ["O", 0.0845, 0.5342, 0.8733], ["N", 0.3555, 0.6865, 0.6298], ["O", 0.6767, 0.4598, 0.7559], ["La", 0.5966, 0.3982, 0.9382], ["N", 0.4785, 0.2509, 0.8294], ["O", 0.0491, 0.0497, 0.8007], ["O", 0.6224, 0.2357, 0.71], ["N", 0.5819, 0.0251, 0.74], ["O", 0.8051, 0.6561, 0.6234], ["La", 0.2196, 0.0915, 0.6442], ["La", 0.8341, 0.8136, 0.9295], ["N", 0.1923, 0.3026, 0.6312], ["La", 0.3724, 0.4258, 0.7509], ["N", 0.1605, 0.3372, 0.964], ["La", 0.6127, 0.1795, 0.8623], ["La", 0.9264, 0.1476, 0.7839], ["Si", 0.6634, 0.5105, 0.635], ["N", 0.3331, 0.2098, 0.9575], ["O", 0.2907, 0.7387, 0.9087], ["Si", 0.8515, 0.3817, 0.6377], ["La", 0.002, 0.2369, 0.6614], ["O", 0.6847, 0.2882, 0.9622], ["La", 0.1045, 0.334, 0.8831], ["La", 0.073, 0.0709, 0.7267], ["N", 0.0052, 0.5139, 0.6268], ["La", 0.7426, 0.4733, 0.7009], ["N", 0.7169, 0.709, 0.791], ["La", 0.9313, 0.8284, 0.8215], ["La", 0.8446, 0.8313, 0.6566], ["O", 0.3223, 0.1944, 0.7511], ["La", 0.2784, 0.108, 0.8013], ["Si", 0.3026, 0.3449, 0.9477], ["O", 0.6474, 0.8035, 0.9039], ["O", 0.1342, 0.8126, 0.958], ["Si", 0.7177, 0.1803, 0.7286], ["N", 0.6917, 0.3714, 0.6293], ["O", 0.0442, 0.0494, 0.6778], ["O", 0.7038, 0.8822, 0.9606], ["O", 0.8616, 0.966, 0.7472], ["N", 0.2936, 0.3743, 0.9126], ["N", 0.8203, 0.2136, 0.63], ["La", 0.4048, 0.3184, 0.8726], ["O", 0.9963, 0.3564, 0.921], ["O", 0.649, 0.8315, 0.6266], ["Si", 0.0168, 0.339, 0.9539], ["O", 0.775, 0.2146, 0.824], ["O", 0.6176, 0.5174, 0.8938], ["O", 0.5282, 0.8073, 0.7781], ["O", 0.0174, 0.481, 0.9651], ["O", 0.795, 0.6316, 0.9595], ["Si", 0.7642, 0.5598, 0.8772], ["La", 0.0606, 0.4351, 0.725], ["N", 0.2429, 0.5659, 0.7593], ["N", 0.8905, 0.5473, 0.7933], ["O", 0.1713, 0.8682, 0.6267], ["O", 0.6629, 0.5648, 0.6675], ["O", 0.8894, 0.662, 0.8986], ["N", 0.2572, 0.6237, 0.8191], ["O", 0.856, 0.3903, 0.6725], ["O", 0.8277, 0.1758, 0.7061], ["O", 0.7461, 0.1072, 0.8908], ["O", 0.98, 0.982, 0.6247], ["La", 0.2631, 0.7858, 0.8579], ["O", 0.5067, 0.9734, 0.6249], ["La", 0.3747, 0.0459, 0.7259], ["La", 0.6092, 0.1257, 0.6646], ["La", 0.2928, 0.008, 0.9308], ["N", 0.4576, 0.5012, 0.958], ["O", 0.4687, 0.984, 0.9595], ["Si", 0.0579, 0.7375, 0.718], ["Si", 0.2239, 0.5023, 0.7923], ["La", 0.1557, 0.6972, 0.6562], ["N", 0.3603, 0.4654, 0.8018], ["La", 0.3738, 0.503, 0.655], ["N", 0.078, 0.8643, 0.7411], ["O", 0.7752, 0.4219, 0.8696], ["O", 0.7375, 0.9448, 0.8116]]}, "structure_after_r2scan": {"lattice_angstrom": [[9.567, 5.524, 0.0], [-9.567, 5.524, 0.0], [0.0, 0.0, 47.796]], "sites_fractional": [["Ga", 0.0062, 0.5028, 0.5876], ["Ga", 0.1647, 0.8326, 0.589], ["Ga", 0.9931, 0.9949, 0.5865], ["Ga", 0.1709, 0.3291, 0.5926], ["Ga", 0.3343, 0.6652, 0.5893], ["Ga", 0.3363, 0.1693, 0.5772], ["Ga", 0.499, 0.5002, 0.5851], ["Ga", 0.6669, 0.8329, 0.5868], ["Ga", 0.5036, 0.9978, 0.586], ["Ga", 0.6681, 0.3356, 0.5877], ["Ga", 0.8337, 0.6649, 0.5846], ["Ga", 0.8337, 0.1747, 0.5911], ["N", 0.1719, 0.6717, 0.5743], ["N", 0.335, 0.9988, 0.5742], ["N", 0.1641, 0.162, 0.5736], ["N", 0.3294, 0.4973, 0.5743], ["N", 0.5, 0.8307, 0.5731], ["N", 0.5041, 0.3337, 0.5715], ["N", 0.6683, 0.6698, 0.5724], ["N", 0.8308, 0.0049, 0.5748], ["N", 0.666, 0.1682, 0.5741], ["N", 0.8351, 0.499, 0.5727], ["N", 0.0007, 0.8323, 0.5733], ["N", 0.0057, 0.3323, 0.5751], ["Ga", 0.1674, 0.6668, 0.5336], ["Ga", 0.3333, 0.9968, 0.5322], ["Ga", 0.1633, 0.1671, 0.5323], ["Ga", 0.3311, 0.4994, 0.5337], ["Ga", 0.4995, 0.8316, 0.5328], ["Ga", 0.5036, 0.3359, 0.5311], ["Ga", 0.6672, 0.6679, 0.5323], ["Ga", 0.832, 0.0015, 0.5336], ["Ga", 0.6678, 0.1676, 0.5334], ["Ga", 0.8342, 0.4997, 0.5326], ["Ga", 0.0004, 0.833, 0.5327], ["Ga", 0.0009, 0.3328, 0.5344], ["N", 0.0, 0.5, 0.5193], ["N", 0.1667, 0.8333, 0.5193], ["N", 0.0, 0.0, 0.5193], ["N", 0.1667, 0.3333, 0.5193], ["N", 0.3333, 0.6667, 0.5193], ["N", 0.3333, 0.1667, 0.5193], ["N", 0.5, 0.5, 0.5193], ["N", 0.6667, 0.8333, 0.5193], ["N", 0.5, 0.0, 0.5193], ["N", 0.6667, 0.3333, 0.5193], ["N", 0.8333, 0.6667, 0.5193], ["N", 0.8333, 0.1667, 0.5193], ["Ga", 0.0, 0.5, 0.4784], ["Ga", 0.1667, 0.8333, 0.4784], ["Ga", 0.0, 0.0, 0.4784], ["Ga", 0.1667, 0.3333, 0.4784], ["Ga", 0.3333, 0.6667, 0.4784], ["Ga", 0.3333, 0.1667, 0.4784], ["Ga", 0.5, 0.5, 0.4784], ["Ga", 0.6667, 0.8333, 0.4784], ["Ga", 0.5, 0.0, 0.4784], ["Ga", 0.6667, 0.3333, 0.4784], ["Ga", 0.8333, 0.6667, 0.4784], ["Ga", 0.8333, 0.1667, 0.4784], ["N", 0.1667, 0.6667, 0.465], ["N", 0.3333, 1.0, 0.465], ["N", 0.1667, 0.1667, 0.465], ["N", 0.3333, 0.5, 0.465], ["N", 0.5, 0.8333, 0.465], ["N", 0.5, 0.3333, 0.465], ["N", 0.6667, 0.6667, 0.465], ["N", 0.8333, 1.0, 0.465], ["N", 0.6667, 0.1667, 0.465], ["N", 0.8333, 0.5, 0.465], ["N", 0.0, 0.8333, 0.465], ["N", 1.0, 0.3333, 0.465], ["Ga", 0.1667, 0.6667, 0.424], ["Ga", 0.3333, 1.0, 0.424], ["Ga", 0.1667, 0.1667, 0.424], ["Ga", 0.3333, 0.5, 0.424], ["Ga", 0.5, 0.8333, 0.424], ["Ga", 0.5, 0.3333, 0.424], ["Ga", 0.6667, 0.6667, 0.424], ["Ga", 0.8333, 1.0, 0.424], ["Ga", 0.6667, 0.1667, 0.424], ["Ga", 0.8333, 0.5, 0.424], ["Ga", 0.0, 0.8333, 0.424], ["Ga", 1.0, 0.3333, 0.424], ["N", 0.0, 0.5, 0.4106], ["N", 0.1667, 0.8333, 0.4106], ["N", 0.0, 0.0, 0.4106], ["N", 0.1667, 0.3333, 0.4106], ["N", 0.3333, 0.6667, 0.4106], ["N", 0.3333, 0.1667, 0.4106], ["N", 0.5, 0.5, 0.4106], ["N", 0.6667, 0.8333, 0.4106], ["N", 0.5, 0.0, 0.4106], ["N", 0.6667, 0.3333, 0.4106], ["N", 0.8333, 0.6667, 0.4106], ["N", 0.8333, 0.1667, 0.4106], ["Ga", 0.0, 0.5, 0.3697], ["Ga", 0.1667, 0.8333, 0.3697], ["Ga", 0.0, 0.0, 0.3697], ["Ga", 0.1667, 0.3333, 0.3697], ["Ga", 0.3333, 0.6667, 0.3697], ["Ga", 0.3333, 0.1667, 0.3697], ["Ga", 0.5, 0.5, 0.3697], ["Ga", 0.6667, 0.8333, 0.3697], ["Ga", 0.5, 0.0, 0.3697], ["Ga", 0.6667, 0.3333, 0.3697], ["Ga", 0.8333, 0.6667, 0.3697], ["Ga", 0.8333, 0.1667, 0.3697], ["N", 0.1667, 0.6667, 0.3563], ["N", 0.3333, 1.0, 0.3563], ["N", 0.1667, 0.1667, 0.3563], ["N", 0.3333, 0.5, 0.3563], ["N", 0.5, 0.8333, 0.3563], ["N", 0.5, 0.3333, 0.3563], ["N", 0.6667, 0.6667, 0.3563], ["N", 0.8333, 1.0, 0.3563], ["N", 0.6667, 0.1667, 0.3563], ["N", 0.8333, 0.5, 0.3563], ["N", 0.0, 0.8333, 0.3563], ["N", 1.0, 0.3333, 0.3563], ["H", 0.3333, 1.0, 0.3349], ["H", 0.1667, 0.1667, 0.3349], ["H", 0.3333, 0.5, 0.3349], ["H", 0.5, 0.8333, 0.3349], ["H", 0.6667, 0.6667, 0.3349], ["H", 0.6667, 0.1667, 0.3349], ["H", 0.8333, 0.5, 0.3349], ["H", 0.0, 0.8333, 0.3349], ["H", 1.0, 0.3333, 0.3349], ["Ga", 0.0001, 0.5006, 0.0024], ["Ga", 0.1626, 0.8326, 0.9959], ["Ga", 0.0013, 0.0012, 0.0072], ["Ga", 0.1643, 0.3327, 0.0025], ["Ga", 0.3335, 0.6656, 0.0065], ["Ga", 0.3364, 0.1758, 0.9961], ["Ga", 0.4961, 0.5042, 0.9963], ["Ga", 0.6725, 0.8366, 0.9983], ["Ga", 0.4938, 0.9988, 0.9973], ["Ga", 0.6698, 0.3265, 0.9994], ["Ga", 0.8236, 0.6573, 0.9974], ["Ga", 0.8357, 0.1691, 0.003], ["N", 0.168, 0.6716, 0.0133], ["N", 0.3285, 0.0018, 0.011], ["N", 0.1692, 0.167, 0.0145], ["N", 0.3322, 0.4993, 0.015], ["N", 0.5021, 0.8349, 0.0122], ["N", 0.5048, 0.3384, 0.0119], ["N", 0.6634, 0.6672, 0.0124], ["N", 0.8349, 0.0018, 0.0149], ["N", 0.6628, 0.1577, 0.0139], ["N", 0.8329, 0.499, 0.0135], ["N", 0.9946, 0.8283, 0.0119], ["N", 0.9998, 0.3351, 0.0161], ["Ga", 0.1658, 0.6679, 0.0547], ["Ga", 0.3326, 0.0011, 0.0525], ["Ga", 0.1694, 0.1679, 0.0551], ["Ga", 0.3345, 0.4991, 0.0553], ["Ga", 0.5025, 0.8361, 0.0541], ["Ga", 0.5007, 0.3344, 0.0528], ["Ga", 0.6656, 0.6659, 0.0531], ["Ga", 0.8321, 1.0, 0.0555], ["Ga", 0.6651, 0.1656, 0.0543], ["Ga", 0.832, 0.4996, 0.054], ["Ga", 0.999, 0.83, 0.0539], ["Ga", 0.0001, 0.3336, 0.0557], ["N", 0.0, 0.5, 0.0677], ["N", 0.1667, 0.8333, 0.0677], ["N", 0.0, 0.0, 0.0677], ["N", 0.1667, 0.3333, 0.0677], ["N", 0.3333, 0.6667, 0.0677], ["N", 0.3333, 0.1667, 0.0677], ["N", 0.5, 0.5, 0.0677], ["N", 0.6667, 0.8333, 0.0677], ["N", 0.5, 0.0, 0.0677], ["N", 0.6667, 0.3333, 0.0677], ["N", 0.8333, 0.6667, 0.0677], ["N", 0.8333, 0.1667, 0.0677], ["Ga", 0.0, 0.5, 0.1087], ["Ga", 0.1667, 0.8333, 0.1087], ["Ga", 0.0, 0.0, 0.1087], ["Ga", 0.1667, 0.3333, 0.1087], ["Ga", 0.3333, 0.6667, 0.1087], ["Ga", 0.3333, 0.1667, 0.1087], ["Ga", 0.5, 0.5, 0.1087], ["Ga", 0.6667, 0.8333, 0.1087], ["Ga", 0.5, 0.0, 0.1087], ["Ga", 0.6667, 0.3333, 0.1087], ["Ga", 0.8333, 0.6667, 0.1087], ["Ga", 0.8333, 0.1667, 0.1087], ["N", 0.1667, 0.6667, 0.1221], ["N", 0.3333, 1.0, 0.1221], ["N", 0.1667, 0.1667, 0.1221], ["N", 0.3333, 0.5, 0.1221], ["N", 0.5, 0.8333, 0.1221], ["N", 0.5, 0.3333, 0.1221], ["N", 0.6667, 0.6667, 0.1221], ["N", 0.8333, 1.0, 0.1221], ["N", 0.6667, 0.1667, 0.1221], ["N", 0.8333, 0.5, 0.1221], ["N", 0.0, 0.8333, 0.1221], ["N", 1.0, 0.3333, 0.1221], ["Ga", 0.1667, 0.6667, 0.163], ["Ga", 0.3333, 1.0, 0.163], ["Ga", 0.1667, 0.1667, 0.163], ["Ga", 0.3333, 0.5, 0.163], ["Ga", 0.5, 0.8333, 0.163], ["Ga", 0.5, 0.3333, 0.163], ["Ga", 0.6667, 0.6667, 0.163], ["Ga", 0.8333, 1.0, 0.163], ["Ga", 0.6667, 0.1667, 0.163], ["Ga", 0.8333, 0.5, 0.163], ["Ga", 0.0, 0.8333, 0.163], ["Ga", 1.0, 0.3333, 0.163], ["N", 0.0, 0.5, 0.1764], ["N", 0.1667, 0.8333, 0.1764], ["N", 0.0, 0.0, 0.1764], ["N", 0.1667, 0.3333, 0.1764], ["N", 0.3333, 0.6667, 0.1764], ["N", 0.3333, 0.1667, 0.1764], ["N", 0.5, 0.5, 0.1764], ["N", 0.6667, 0.8333, 0.1764], ["N", 0.5, 0.0, 0.1764], ["N", 0.6667, 0.3333, 0.1764], ["N", 0.8333, 0.6667, 0.1764], ["N", 0.8333, 0.1667, 0.1764], ["Ga", 0.0, 0.5, 0.2174], ["Ga", 0.1667, 0.8333, 0.2174], ["Ga", 0.0, 0.0, 0.2174], ["Ga", 0.1667, 0.3333, 0.2174], ["Ga", 0.3333, 0.6667, 0.2174], ["Ga", 0.3333, 0.1667, 0.2174], ["Ga", 0.5, 0.5, 0.2174], ["Ga", 0.6667, 0.8333, 0.2174], ["Ga", 0.5, 0.0, 0.2174], ["Ga", 0.6667, 0.3333, 0.2174], ["Ga", 0.8333, 0.6667, 0.2174], ["Ga", 0.8333, 0.1667, 0.2174], ["N", 0.1667, 0.6667, 0.2307], ["N", 0.3333, 1.0, 0.2307], ["N", 0.1667, 0.1667, 0.2307], ["N", 0.3333, 0.5, 0.2307], ["N", 0.5, 0.8333, 0.2307], ["N", 0.5, 0.3333, 0.2307], ["N", 0.6667, 0.6667, 0.2307], ["N", 0.8333, 1.0, 0.2307], ["N", 0.6667, 0.1667, 0.2307], ["N", 0.8333, 0.5, 0.2307], ["N", 0.0, 0.8333, 0.2307], ["N", 1.0, 0.3333, 0.2307], ["H", 0.3333, 1.0, 0.2521], ["H", 0.1667, 0.1667, 0.2521], ["H", 0.3333, 0.5, 0.2521], ["H", 0.5, 0.8333, 0.2521], ["H", 0.6667, 0.6667, 0.2521], ["H", 0.6667, 0.1667, 0.2521], ["H", 0.8333, 0.5, 0.2521], ["H", 0.0, 0.8333, 0.2521], ["H", 1.0, 0.3333, 0.2521], ["O", 0.7561, 0.649, 0.8478], ["La", 0.433, 0.6258, 0.9137], ["Si", 0.0821, 0.9965, 0.8832], ["N", 0.8174, 0.296, 0.7537], ["La", 0.5797, 0.0341, 0.7906], ["O", 0.5, 0.9393, 0.8483], ["O", 0.1633, 0.1498, 0.8678], ["La", 0.7049, 0.9184, 0.8619], ["O", 0.5258, 0.8617, 0.6718], ["O", 0.1709, 0.4584, 0.6812], ["O", 0.0561, 0.0028, 0.9168], ["O", 0.1257, 0.2769, 0.7433], ["La", 0.4544, 0.7678, 0.7284], ["O", 0.4873, 0.1993, 0.9018], ["Si", 0.6279, 0.7772, 0.7998], ["N", 0.2139, 0.7449, 0.712], ["O", 0.9603, 0.7279, 0.6909], ["La", 0.6468, 0.471, 0.8094], ["Si", 0.376, 0.5723, 0.8299], ["O", 0.3802, 0.0941, 0.6763], ["O", 0.3511, 0.5133, 0.862], ["O", 0.8742, 0.194, 0.9648], ["La", 0.159, 0.7344, 0.7769], ["La", 0.0591, 0.6129, 0.9196], ["O", 0.538, 0.7064, 0.8296], ["N", 0.9403, 0.573, 0.7354], ["Si", 0.5073, 0.831, 0.6381], ["La", 0.787, 0.7315, 0.7453], ["O", 0.3574, 0.9637, 0.7769], ["O", 0.5444, 0.6152, 0.7245], ["O", 0.9289, 0.9158, 0.8681], ["La", 0.6818, 0.0476, 0.935], ["Si", 0.8332, 0.4578, 0.7618], ["O", 0.0713, 0.368, 0.7974], ["O", 0.1799, 0.9228, 0.8823], ["N", 0.5129, 0.4802, 0.6224], ["La", 0.9537, 0.4372, 0.8301], ["O", 0.1468, 0.8437, 0.8197], ["O", 0.0795, 0.5312, 0.8736], ["N", 0.3572, 0.6823, 0.6295], ["O", 0.6782, 0.4504, 0.7565], ["La", 0.5939, 0.3946, 0.9371], ["N", 0.4788, 0.2416, 0.8287], ["O", 0.0531, 0.0548, 0.8005], ["O", 0.6205, 0.2305, 0.7102], ["N", 0.5847, 0.02, 0.74], ["O", 0.8062, 0.6542, 0.6235], ["La", 0.2177, 0.0817, 0.6448], ["La", 0.8352, 0.8063, 0.9288], ["N", 0.1942, 0.2982, 0.631], ["La", 0.3838, 0.4215, 0.7519], ["N", 0.1539, 0.3288, 0.9637], ["La", 0.6157, 0.1779, 0.861], ["La", 0.9246, 0.143, 0.782], ["Si", 0.6639, 0.5091, 0.635], ["N", 0.3324, 0.2079, 0.9573], ["O", 0.2956, 0.7347, 0.9084], ["Si", 0.8483, 0.3794, 0.6373], ["La", 0.0015, 0.2391, 0.6613], ["O", 0.683, 0.2954, 0.9625], ["La", 0.1027, 0.3284, 0.8833], ["La", 0.079, 0.0644, 0.7265], ["N", 0.002, 0.511, 0.6264], ["La", 0.7422, 0.4689, 0.702], ["N", 0.7123, 0.6956, 0.7898], ["La", 0.9329, 0.8332, 0.8201], ["La", 0.8468, 0.8277, 0.6573], ["O", 0.3266, 0.1885, 0.7503], ["La", 0.2806, 0.103, 0.8002], ["Si", 0.2987, 0.3415, 0.9474], ["O", 0.6496, 0.8215, 0.9063], ["O", 0.1386, 0.8143, 0.9579], ["Si", 0.7179, 0.1747, 0.728], ["N", 0.6889, 0.3684, 0.6283], ["O", 0.0461, 0.0492, 0.6777], ["O", 0.7185, 0.8812, 0.9617], ["O", 0.8647, 0.9616, 0.7467], ["N", 0.2897, 0.3678, 0.9124], ["N", 0.8209, 0.2121, 0.6299], ["La", 0.4034, 0.3151, 0.8708], ["O", 0.9943, 0.3543, 0.9208], ["O", 0.6508, 0.8326, 0.6267], ["Si", 0.0131, 0.3368, 0.9536], ["O", 0.7792, 0.2046, 0.8233], ["O", 0.612, 0.5214, 0.8932], ["O", 0.5322, 0.8016, 0.7778], ["O", 0.0202, 0.4821, 0.9648], ["O", 0.7942, 0.6293, 0.9597], ["Si", 0.7569, 0.5658, 0.8755], ["La", 0.0689, 0.4398, 0.725], ["N", 0.2555, 0.5683, 0.7585], ["N", 0.8931, 0.538, 0.7938], ["O", 0.1726, 0.8594, 0.6273], ["O", 0.6633, 0.5576, 0.6677], ["O", 0.8804, 0.6462, 0.8987], ["N", 0.2529, 0.6167, 0.8187], ["O", 0.8511, 0.3892, 0.6719], ["O", 0.8183, 0.1661, 0.7035], ["O", 0.7529, 0.1083, 0.8891], ["O", 0.9777, 0.9751, 0.6246], ["La", 0.2639, 0.784, 0.8568], ["O", 0.5075, 0.9712, 0.6247], ["La", 0.3766, 0.0368, 0.7259], ["La", 0.6093, 0.1217, 0.6652], ["La", 0.2979, 0.0074, 0.9304], ["N", 0.4527, 0.4989, 0.9579], ["O", 0.4772, 0.9837, 0.959], ["Si", 0.0572, 0.7359, 0.7191], ["Si", 0.2286, 0.5, 0.7913], ["La", 0.1583, 0.6808, 0.6576], ["N", 0.3585, 0.4594, 0.8027], ["La", 0.3749, 0.4986, 0.6554], ["N", 0.0776, 0.8598, 0.7431], ["O", 0.7591, 0.4305, 0.8619], ["O", 0.7453, 0.9344, 0.8112]]}, "definitions": "The barrier for holes is the channel's valence edge less the insulator's, and that for electrons is the insulator's conduction edge less the channel's. By our own rule, the glass's valence edge passes over one filled level for every 20 anions, which in oxides usually puts it 0.2 to 0.7 eV under the highest, and with nitrogen can put it further. Its conduction edge passes over up to as many empty levels that are spread over fewer than ten atoms.", "run_times": ["r²SCAN and HSE06 on the channel's crystal (4 atoms): 11 s on 16 vCPUs (Intel Xeon).", "melt, quench and vibrations of the glass with PET-MAD, 6 runs (97 atoms): 1,858 to 2,041 s each on 4 vCPUs (AMD EPYC).", "r²SCAN relaxation of the glass in the DFT code, 6 runs (97 atoms): 302 to 927 s each on 16 vCPUs (Intel Xeon).", "levels of the glass in the DFT code, once with HSE06 and twice with dielectric-dependent PBE0, 6 runs (97 atoms): 361 to 512 s each on 16 vCPUs (Intel Xeon).", "melt and quench of the insulator on the channel with PET-MAD, 10 runs (283 atoms): 1,113 to 5,206 s each on 16 vCPUs (AMD EPYC).", "r²SCAN relaxation of the stack in the DFT code, 10 runs (373 atoms): 660 to 1,631 s each on 16 vCPUs (Intel Xeon)."]}